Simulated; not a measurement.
{"formula": "C12H18MnO14S2", "space_group": "P-1", "property": "band gap", "method": {"name": "HSE06, without phonons or spin–orbit coupling", "program": "dft", "known_error": "In our tests on eight chalcogenides of divalent manganese, HSE06 missed the measured gap by 0.3 eV on average, and was about 1 eV too narrow in the one oxide."}, "notes": ["The least direct gap is taken within one spin.", "Excitations within a partly filled d shell can absorb light far below this gap.", "Coordinates of k are in the reciprocal axes of the conventional cell.", "The remaining notes are on the crystal's structure and ground state.", "r²SCAN+U+rVV10 can choose the wrong magnetic order, or give one to a crystal that really has none."], "caution": "The crystal's structure or ground state is in some doubt; see the notes after the results.", "structure": {"cell": {"a": 6.432, "b": 8.048, "c": 9.721, "alpha": 65.9, "beta": 86.64, "gamma": 79.98}, "sites": [["Mn", "1a", 0, 0, 0], ["H", "2i", -0.0042, 0.4672, 0.7415], ["H", "2i", 0.0759, 0.0703, 0.2548], ["H", "2i", 0.1243, 0.0321, 0.7074], ["H", "2i", 0.2422, 0.55, 0.9009], ["H", "2i", 0.3315, 0.1746, 0.0144], ["H", "2i", 0.3053, 0.74, 0.1816], ["H", "2i", 0.2906, 0.1583, 0.4319], ["H", "2i", 0.3227, 0.7155, 0.031], ["H", "2i", 0.3595, 0.1476, 0.8612], ["C", "2i", 0.1257, 0.5429, 0.6997], ["C", "2i", 0.2558, 0.5872, 0.7811], ["C", "2i", 0.3997, 0.7119, 0.5418], ["C", "2i", 0.4133, 0.6847, 0.6925], ["C", "2i", 0.4383, 0.2509, 0.2371], ["C", "2i", 0.4715, 0.2027, 0.5912], ["O", "2i", 0.0248, 0.9754, 0.786], ["O", "2i", 0.2216, 0.7262, 0.1072], ["O", "2i", 0.269, 0.1283, 0.9502], ["O", "2i", 0.2837, 0.1731, 0.3159], ["O", "2i", 0.3116, 0.1374, 0.5741], ["O", "2i", 0.4614, 0.2712, 0.1044], ["O", "2i", 0.4774, 0.8012, 0.2855], ["S", "2i", 0.1917, 0.6207, 0.5147]], "relaxed_in": "r²SCAN+U+rVV10 (U = 1.7 eV on Mn)", "starting_structure": "a measured one from the Crystallography Open Database"}, "values": {"band_gap_eV": 3.02, "gap_type": "between opposite spins", "valence_top_at": "zone-boundary point k = (0, 0, 0.5)", "conduction_bottom_at": "zone-boundary point k = (0.5, 0.5, 0.5)", "least_direct_gap_eV": 3.06, "least_direct_gap_at": "zone-boundary point k = (0.5, 0.5, 0.5)", "sizes_of_the_largest_moments_within_atomic_spheres_μB": {"Mn": 4.24}}, "ground_state": {"method": "r²SCAN+U+rVV10", "program": "dft", "energy_above_hull_meV_per_atom": 106, "band_gap_eV": 1.92, "magnetic_order": "ferromagnetic", "kind_of_order_is_decided_in_this_method": false}, "notes_on_the_results": {"notes": ["The valence top is in the majority spin, and the conduction bottom in the other.", "The remaining notes are on the crystal's structure and ground state.", "Its volume ends 8% smaller than in the measured structure from which it began. The calculation leaves out thermal and zero-point expansion.", "The magnetic order is undecided, since the lowest states are too close to rank with confidence."]}, "run_times": {"this_property": ["HSE06 single point with band energies (47 atoms, 24 k-points, bands at 4 k-points, spin-polarised): 59 s on 32 vCPUs (AMD EPYC)."]}}